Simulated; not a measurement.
{"formula": "CaPd2AsP", "space_group": "I4/mmm", "property": "orbital make-up of the electronic states", "method": {"name": "r²SCAN, with Löwdin's projections of the states", "program": "our DFT code", "known_error": "In our tests on 61 crystals, our DFT code and VASP agreed within 0.05 eV on a centre and 1 point on a share nine times in ten, but another choice of orbitals often changes a share by 10 to 60% of itself, and typically moves a centre by 0.1 eV, or by 0.3 for an early metal's d and 0.7 for a metal's p."}, "notes": ["Our DFT code projects the states on free atoms' orbitals, made orthogonal by Löwdin's method, and our own script averages over energy, so counts and shares are approximate.", "A shell's centre is the mean energy of the middle 80% of its filled states, over all its element's atoms, and its marks are the means around their 10% and 90% points. Its count includes its share of the bonds, so a formally empty shell has one too.", "Energies are from the Fermi level, and states are counted down to −12 eV, or −17 for As 4s, As 4p and P 3p. A shell may have gaps between its marks, so its centre is a mean and needn't be a level. Weight in a distant band can pull a mark far out, and the centre too.", "Densities of states are of both spins, and are converged to about 5%, except beside narrow peaks and in dips. Those at the Fermi level are averaged over about 0.1 eV, so beside a steep edge they take in its tail.", "The rest of the states lies in shells that aren't named, such as most elements' outer s, or in no orbital, as between the atoms. Most metals' empty p shells aren't projected on, so their neighbours' counts and shares take in part of that weight.", "The empty d shell of Ca is projected on for the shares, and not for the counts.", "The d shell of Ca is wide enough to take in part of the neighbours' states, so its weight at the Fermi level can be too high."], "values": {"filled_shells": {"Pd 4d": {"electrons_per_atom": 9.3, "centre_eV": -3.41, "lower_mark_eV": -5.4, "upper_mark_eV": -1.5}, "As 4s": {"electrons_per_atom": 1.8, "centre_eV": -10.97, "lower_mark_eV": -13.4, "upper_mark_eV": -2.7}, "As 4p": {"electrons_per_atom": 3.6, "centre_eV": -3.89, "lower_mark_eV": -7.2, "upper_mark_eV": -0.7}, "P 3p": {"electrons_per_atom": 4.0, "centre_eV": -3.74, "lower_mark_eV": -6.2, "upper_mark_eV": -0.6}}, "states_at_the_fermi_level_per_eV_per_atom": 0.39, "mean_states_per_eV_per_atom_in_ranges_from_the_fermi_level": {"−1.5 to 0 eV": 0.56, "−0.3 to 0 eV": 0.61, "0 to 0.3 eV": 0.28, "0 to 1.5 eV": 0.25}, "shares_at_the_fermi_level_percent": {"Pd 4d": 36, "P 3p": 24, "As 4p": 21, "Ca 3d": 9, "As 4s": 3, "the rest": 8}, "states_at_the_fermi_level_per_eV_per_atom_of_its_element": {"Ca 3d": 0.17, "Pd 4d": 0.35, "As 4s": 0.056, "As 4p": 0.4, "P 3p": 0.46}}, "structure": {"cell": {"a": 4.146, "c": 20.982}, "sites": [["Ca", "4e", 0, 0, 0.1157], ["Pd", "4c", 0, 0.5, 0], ["Pd", "4e", 0, 0, 0.3222], ["As", "4d", 0, 0.5, 0.25], ["P", "4e", 0, 0, 0.4334]], "relaxed_in": "r²SCAN", "starting_structure": "a calculated one, made by putting other elements into a structure from the Materials Project or the Crystallography Open Database and relaxing it with the learned potential PET-OMat"}, "ground_state": {"method": "r²SCAN", "program": "our DFT code", "energy_above_hull_meV_per_atom": 48, "magnetic_order": "none"}, "notes_on_the_results": {"notes": ["Within 1.5 eV of the Fermi level the density of states, per eV and atom and averaged over about 0.1 eV, is highest (0.71) at −1.30 eV. Within 1.5 eV of the Fermi level it is lowest (0.16) at +0.50 eV."]}, "run_times": {"this_property": ["Our DFT code, r²SCAN single point with density of states, 2 runs (10 atoms, 9×9×9 k-mesh, 16×16×16 k-mesh for the density of states): 26 to 32 s each on 16 vCPUs (AMD EPYC).", "Of these, the runs added for the analysis of the shells (methods run: r²SCAN) used 8.5 vCPU-minutes.", "Of these, the runs added for the analysis of the Fermi level (methods run: r²SCAN) used 6.9 vCPU-minutes.", "A calculation may also rest on runs that weren't added for it."]}}